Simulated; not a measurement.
{"formula": "C10H10FNO3S", "space_group": "P-1", "property": "effective masses", "method": {"name": "r²SCAN+rVV10 without spin–orbit coupling or phonons, as the bare bands' conductivity masses, averaged over each edge's carriers at 300 K", "program": "The DFT code and BoltzTraP2 26.3.1"}, "notes": ["A carrier's mass is the harmonic mean over directions.", "The distance to the next band is the least at one k-point, among the states within 0.1 eV of the edge.", "A density-of-states mass gives the effective density of states at 300 K, and can lie under the conductivity mass where a band isn't parabolic.", "Values are capped at 50 mₑ. A heavier mass is only rough, and the interpolation's noise can make it far too light.", "Coordinates of k are in the reciprocal axes of the conventional cell."], "caution": "The crystal's structure or ground state is in some doubt; see the notes after the results.", "values": {"electron_mass_mₑ": 12, "electron_masses_by_direction_mₑ": {"along b": 5.4, "at 8° from [10−1]": 25, "at 13° from [101]": 43}, "electron_density_of_states_mass_mₑ": 9.6, "effective_density_of_conduction_states_at_300_K_per_cm3": 7.4e+20, "conduction_bottom_at": "zone-boundary point k = (0.5, 0, −0.5)", "distance_to_the_next_conduction_band_eV": 0.3, "hole_mass_mₑ": 4.1, "hole_masses_by_direction_mₑ": {"at 15° from b": 1.8, "at 15° from c": 5.8, "normal to the bc plane": "over 50"}, "hole_density_of_states_mass_mₑ": 6.2, "effective_density_of_valence_states_at_300_K_per_cm3": 3.9e+20, "valence_top_at": "zone-boundary point k = (0, 0, 0.5)", "distance_to_the_next_valence_band_eV": 0.08}, "structure": {"cell": {"a": 8.143, "b": 8.197, "c": 8.634, "alpha": 90.29, "beta": 117.3, "gamma": 97.72}, "sites": [["C", "2i", 0.0168, 0.2301, 0.4495], ["C", "2i", 0.0739, 0.0141, 0.2424], ["C", "2i", 0.1081, 0.9869, 0.7874], ["C", "2i", 0.134, 0.8768, 0.6806], ["C", "2i", 0.1963, 0.2349, 0.4706], ["C", "2i", 0.2242, 0.1228, 0.366], ["C", "2i", 0.2308, 0.7123, 0.5167], ["C", "2i", 0.2799, 0.4129, 0.1201], ["C", "2i", 0.302, 0.8442, 0.6743], ["C", "2i", 0.414, 0.726, 0.1056], ["H", "2i", 0.0492, 0.4056, 0.6491], ["H", "2i", 0.1735, 0.3048, 0.0577], ["H", "2i", 0.224, 0.0691, 0.8888], ["H", "2i", 0.2804, 0.4546, 0.2406], ["H", "2i", 0.312, 0.323, 0.5633], ["H", "2i", 0.362, 0.1227, 0.3764], ["H", "2i", 0.4052, 0.836, 0.0344], ["H", "2i", 0.4181, 0.3886, 0.1453], ["H", "2i", 0.4057, 0.755, 0.225], ["H", "2i", 0.4598, 0.3261, 0.8675], ["O", "2i", 0.2456, 0.5224, 0.8199], ["O", "2i", 0.3279, 0.6569, 0.4627], ["O", "2i", 0.4653, 0.8992, 0.7666], ["N", "2i", 0.0429, 0.6766, 0.4554], ["S", "2i", 0.2168, 0.5742, 0.9744], ["F", "2i", 0.1074, 0.9057, 0.1455]], "relaxed_in": "r²SCAN+rVV10", "starting_structure": "a measured one from the Crystallography Open Database"}, "ground_state": {"method": "r²SCAN+rVV10", "program": "dft", "energy_above_hull_meV_per_atom": 273, "magnetic_order": "none"}, "notes_on_the_results": {"notes": ["The valence band comes within 0.02 eV of its top at the zone-boundary point k = (0.5, 0, −0.5) too.", "Holes, whose edge lies at the zone-boundary point k = (0, 0, 0.5): 1.83 mₑ at 15° from b, 5.78 at 15° from c and 300 normal to the bc plane, with a harmonic mean of 4.15. Their band comes within 0.02 eV of that edge at the zone-boundary point k = (0.5, 0, −0.5), where the gap counts as direct. Their density-of-states mass, with all bands and valleys, is 6.23 mₑ. At the edge's own wavevector, the next band lies 0.20 eV lower. Among the states within 0.1 eV of the edge, that vertical distance falls to about 0.08 eV.", "The remaining notes are on the crystal's structure and ground state.", "Its volume ends 5% smaller than in the measured structure from which it began. The calculation leaves out thermal and zero-point expansion.", "In our tests on crystals of molecules, so narrow a gap in r²SCAN+rVV10 was typically 25 to 40% narrower than HSE06's, which may itself be too narrow."], "on_the_method": {"known_error": "We have no test on crystals of molecules or on bands as narrow as its electrons' and holes', whose masses depend strongly on the functional, and whose real carriers often hop as small polarons."}}, "run_times": {"this_property": ["r²SCAN+rVV10 single point with band energies, 5 runs (52 atoms, 3×3×3 k-mesh): from 8 s (bands at 1 k-point) to 42 s (bands at 320 k-points) on 16 vCPUs (AMD EPYC), summing to 2.0 min.", "BoltzTraP2, band interpolation and Boltzmann transport (52 atoms, 6 bands, 330 irreducible k-points): 5 s on 4 vCPUs (Intel Xeon).", "Together these used 33 vCPU-minutes."]}}